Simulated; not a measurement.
{"material": "amorphous SiO₂/largely crystalline HfO₂ with an oxide layer of 75% Sr and 25% In", "family": "dipole layers between amorphous silica and largely crystalline hafnia", "design": {"dopant": "Sr", "codopant": "In", "share": 25}, "added_cations_1e14_per_cm2": {"In": 1.81, "Sr": 5.44}, "method": "Learned potentials made this structure. NEP89 quenched the two films, and PET-MAD relaxed them, and then, with every mass set to 25 u, melted the middle of the stack at 5000 K, held it at 3200 K for 4.5 ps, cooled it to 1400 K in 9 ps and then to 100 K, and relaxed it. r²SCAN at 500 eV (PAW, Γ point, dipole correction) then relaxed it for up to 12 steps, towards 0.12 eV/Å. Atoms tagged 0 stayed where the potentials put them, and those tagged 2 moved as one body. The undoped stacks' and crystalline oxides' values were calculated beforehand in the DFT code, with the same PAW files. A threshold shift is the vacuum step of a blank, which is the same stack with a layer of HfO₂, less this stack's.", "check_against_measurements": "This method missed its check: for six elements, differences between mean shifts were 0.32 V off, where 0.25 was allowed and predicting no change gives 0.44. That supports a large change's direction, and not its size. The other quantities are unchecked. No measured shift was compared for In. Measured with Sr alone, in other stacks: the most negative of five caps of unknown dose (Kirsch et al., Applied Physics Letters, 2008), whose shifts were 0.25 to 0.6 V in size (Sivasubramani et al., VLSI Symposium 2007).", "limits": "There is no silicon channel, gate metal or fixed charge, and the layer was put at the interface by hand. The potentials have no explicit long-range electrostatics. PET-MAD's energies favour large dipoles more than r²SCAN's do, so it probably exaggerates differences between layers. The slab's free faces can set its gap. The melt's height is fixed by an assumed volume for each oxide, which the added thickness mostly repeats.", "note": "This is one small glass. Its step scatters from glass to glass by 0.6 to 1.2 V, depending on the layer, so only the mean of many is a prediction. A state's shares are as the DFT code divides it among the atoms, and another division would give other shares.", "zero_of_the_shifts": "The blank only adds HfO₂ to HfO₂, which should shift nothing, yet its vacuum step lies 0.26 ± 0.05 V from that of the stack with no layer, for an unknown cause. So the zero of these shifts is unsure by about that much, and those from the blank were mostly more negative than the measured ones.", "threshold_shift_of_all_cells_V": {"mean": -1.067, "standard_error": 0.08, "cells": 127, "mean_from_the_stack_with_no_layer": -0.805}, "r2SCAN": {"vacuum_step_hafnia_less_silica_eV": -1.33, "slab_gap_eV": 3.481, "highest_filled_state_shares": {"O": 0.95, "Si": 0.04, "Hf": 0.0, "Sr": 0.01, "In": 0.0}, "lowest_empty_state_shares": {"O": 0.57, "Si": 0.03, "Hf": 0.1, "Sr": 0.12, "In": 0.19}, "threshold_shift_V": -1.056, "largest_force_left_eV_per_angstrom": 0.103, "dopants": {"In": {"effective_coordination_number": 4.16, "oxygen_bond_angstrom": 2.096, "share_of_its_oxygens_on_Si": 0.44, "share_of_its_oxygens_on_Hf": 0.56}, "Sr": {"effective_coordination_number": 4.94, "oxygen_bond_angstrom": 2.524, "share_of_its_oxygens_on_Si": 0.64, "share_of_its_oxygens_on_Hf": 0.36}}, "Si_O_Si_bridges": 42, "oxygens_on_one_Si": 12, "O_O_bonds": 0}, "structure_from_the_learned_potentials": {"cell_angstrom": [10.5, 10.5, 29.0], "elements": "O Si Si Si O O O Si O O O Si Si O Si O Si Si Si O Si O O Si O O O Si Si O O O O O Si O O Si O O Si O O O O Si O O Si O O O O Si O Si O O O Si Si O O Si O O O O O O O O Hf O O Hf O O O O Hf O O Hf Hf O Hf O O O Hf O Hf O O O O O Hf O Hf O O O Hf O O Hf O O Hf Hf O O Hf O O O O Hf Hf O O O O Hf O Hf O O Hf O O O Hf O O O Hf O Hf O O Hf O O Sr Sr Sr O O O O In Sr O In Sr O O Sr", "tags": "11100011111001000110111001011001110001011000001100101011000001110010000121212211121221122211111221212111221211112122221122111122221211222222112111111111111111111", "positions_angstrom": [[1.688, 9.748, 10.469], [4.138, 3.681, 11.411], [6.342, 7.415, 9.117], [1.159, 3.825, 5.91], [6.919, 7.622, 5.925], [6.469, 1.469, 6.147], [8.118, 4.731, 11.675], [8.81, 3.595, 10.768], [10.131, 0.221, 12.849], [7.863, 0.505, 11.211], [9.611, 7.816, 17.738], [8.874, 3.632, 6.235], [10.361, 4.846, 8.41], [4.22, 2.145, 11.933], [3.841, 4.795, 5.714], [1.033, 4.197, 7.496], [7.846, 0.888, 6.824], [7.212, 1.168, 9.819], [4.653, 9.958, 9.89], [4.77, 3.497, 5.314], [6.693, 5.575, 11.689], [10.025, 4.153, 9.851], [0.879, 3.518, 13.686], [8.081, 8.376, 6.809], [1.217, 0.791, 8.146], [8.533, 7.679, 15.346], [1.856, 8.238, 7.327], [2.241, 4.341, 13.607], [0.725, 10.339, 9.383], [8.982, 2.022, 6.528], [10.392, 9.069, 8.779], [5.604, 4.295, 11.794], [5.461, 8.556, 9.848], [6.515, 6.469, 12.947], [2.26, 1.358, 7.044], [3.602, 4.779, 7.313], [3.718, 9.927, 8.537], [9.454, 0.899, 11.557], [2.317, 4.683, 5.121], [7.604, 2.757, 10.006], [4.019, 0.67, 12.679], [7.567, 8.204, 8.369], [1.594, 2.268, 5.895], [10.159, 4.002, 5.284], [4.715, 6.122, 5.392], [6.066, 3.047, 6.198], [0.73, 7.712, 15.59], [5.646, 0.779, 9.82], [0.318, 7.854, 7.803], [0.245, 6.421, 8.576], [10.147, 0.822, 10.127], [8.157, 9.908, 6.268], [2.665, 0.384, 13.506], [4.162, 3.597, 8.255], [9.328, 2.513, 11.897], [2.119, 6.818, 15.336], [7.372, 3.883, 5.673], [3.384, 2.216, 7.856], [7.768, 0.681, 8.41], [3.17, 9.232, 7.161], [5.41, 7.195, 6.402], [3.995, 3.861, 9.816], [6.684, 6.297, 10.224], [9.759, 7.183, 16.212], [5.585, 6.609, 7.917], [2.811, 0.039, 6.267], [4.087, 10.072, 11.422], [9.612, 7.793, 6.682], [8.996, 4.578, 7.558], [4.389, 8.449, 6.47], [5.712, 3.369, 7.77], [5.248, 0.544, 13.724], [4.255, 0.046, 23.45], [2.047, 3.504, 18.025], [5.728, 0.048, 22.065], [3.254, 0.072, 19.754], [2.963, 8.804, 23.822], [8.248, 7.046, 21.871], [5.945, 9.11, 16.439], [7.109, 8.826, 20.13], [0.616, 1.714, 18.193], [8.251, 3.547, 21.872], [9.666, 8.808, 20.085], [4.255, 3.547, 23.453], [6.839, 5.3, 22.357], [4.589, 7.037, 18.161], [0.781, 5.153, 18.17], [5.722, 7.048, 22.063], [0.156, 1.797, 23.873], [0.156, 8.798, 23.876], [5.862, 1.788, 18.76], [9.67, 5.473, 19.521], [8.638, 3.599, 19.735], [7.154, 1.799, 20.29], [1.838, 5.155, 20.11], [3.002, 0.048, 21.864], [5.403, 8.796, 23.878], [1.876, 8.876, 20.276], [9.507, 3.547, 23.453], [8.462, 1.918, 14.843], [1.589, 5.302, 22.351], [1.866, 1.801, 20.079], [9.655, 1.815, 19.883], [1.949, 10.426, 18.175], [1.592, 1.799, 22.35], [0.471, 7.05, 22.06], [5.768, 5.041, 16.434], [6.842, 1.797, 22.358], [4.426, 1.813, 20.163], [7.097, 7.016, 18.226], [5.808, 8.792, 18.39], [8.461, 7.123, 19.71], [5.727, 3.548, 22.066], [7.179, 5.314, 20.195], [1.592, 8.8, 22.349], [0.476, 0.049, 22.06], [0.154, 5.299, 23.876], [5.401, 5.298, 23.879], [1.603, 7.121, 18.463], [3.2, 3.502, 19.772], [9.505, 7.048, 23.453], [8.253, 0.041, 21.872], [4.365, 5.252, 19.902], [4.634, 0.224, 18.17], [4.623, 3.376, 18.142], [8.539, 0.096, 19.773], [3.0, 3.55, 21.869], [9.51, 0.045, 23.452], [8.214, 5.3, 23.826], [8.216, 1.8, 23.828], [0.61, 8.91, 18.672], [2.96, 5.303, 23.822], [7.183, 0.218, 18.258], [7.201, 3.478, 18.3], [6.841, 8.798, 22.356], [2.996, 7.057, 21.867], [0.475, 3.55, 22.06], [2.964, 1.8, 23.822], [4.252, 7.049, 23.451], [5.404, 1.797, 23.879], [3.217, 7.041, 19.722], [9.859, 0.019, 18.12], [8.214, 8.797, 23.829], [5.866, 5.363, 18.497], [4.327, 8.816, 19.876], [10.009, 5.608, 16.518], [5.988, 7.122, 15.108], [3.777, 10.188, 15.736], [6.781, 2.226, 13.074], [0.712, 1.528, 16.227], [2.275, 5.673, 16.514], [2.886, 4.42, 12.094], [1.93, 5.94, 13.952], [3.779, 4.226, 16.419], [8.206, 10.1, 16.081], [3.436, 3.702, 14.526], [0.031, 1.8, 14.323], [1.629, 8.973, 12.581], [9.964, 3.464, 18.056], [3.315, 7.856, 15.116], [8.34, 3.926, 16.187]]}, "structure_after_r2SCAN": {"cell_angstrom": [10.5, 10.5, 29.0], "elements": "O Si Si Si O O O Si O O O Si Si O Si O Si Si Si O Si O O Si O O O Si Si O O O O O Si O O Si O O Si O O O O Si O O Si O O O O Si O Si O O O Si Si O O Si O O O O O O O O Hf O O Hf O O O O Hf O O Hf Hf O Hf O O O Hf O Hf O O O O O Hf O Hf O O O Hf O O Hf O O Hf Hf O O Hf O O O O Hf Hf O O O O Hf O Hf O O Hf O O O Hf O O O Hf O Hf O O Hf O O Sr Sr Sr O O O O In Sr O In Sr O O Sr", "tags": "11100011111001000110111001011001110001011000001100101011000001110010000121212211121221122211111221212111221211112122221122111122221211222222112111111111111111111", "positions_angstrom": [[1.711, 9.776, 10.45], [4.112, 3.894, 11.361], [6.33, 7.448, 9.105], [1.159, 3.825, 5.91], [6.919, 7.622, 5.925], [6.469, 1.469, 6.147], [8.101, 4.734, 11.659], [8.814, 3.631, 10.736], [10.103, 0.367, 12.894], [7.846, 0.564, 11.21], [9.821, 8.435, 17.43], [8.874, 3.632, 6.235], [10.361, 4.846, 8.41], [4.192, 2.349, 11.817], [3.841, 4.795, 5.714], [1.033, 4.197, 7.496], [7.846, 0.888, 6.824], [7.204, 1.199, 9.803], [4.649, 10.004, 9.881], [4.77, 3.497, 5.314], [6.741, 5.679, 11.674], [10.043, 4.177, 9.852], [0.785, 4.044, 13.563], [8.081, 8.376, 6.809], [1.217, 0.791, 8.146], [8.726, 8.222, 15.045], [1.856, 8.238, 7.327], [2.21, 4.761, 13.449], [0.724, 10.34, 9.378], [8.982, 2.022, 6.528], [10.392, 9.069, 8.779], [5.561, 4.502, 11.809], [5.461, 8.594, 9.855], [6.721, 6.6, 12.92], [2.26, 1.358, 7.044], [3.602, 4.779, 7.313], [3.718, 9.927, 8.537], [9.439, 0.937, 11.551], [2.317, 4.683, 5.121], [7.6, 2.791, 9.995], [3.99, 0.896, 12.574], [7.567, 8.204, 8.369], [1.594, 2.268, 5.895], [10.159, 4.002, 5.284], [4.715, 6.122, 5.392], [6.066, 3.047, 6.198], [0.925, 8.251, 15.285], [5.642, 0.823, 9.772], [0.318, 7.854, 7.803], [0.245, 6.421, 8.576], [10.135, 0.804, 10.13], [8.157, 9.908, 6.268], [2.608, 0.717, 13.372], [4.162, 3.597, 8.255], [9.373, 2.564, 11.845], [2.289, 7.309, 15.066], [7.372, 3.883, 5.673], [3.384, 2.216, 7.856], [7.768, 0.681, 8.41], [3.17, 9.232, 7.161], [5.41, 7.195, 6.402], [4.015, 4.003, 9.77], [6.732, 6.354, 10.202], [9.948, 7.753, 15.929], [5.585, 6.609, 7.917], [2.811, 0.039, 6.267], [4.092, 10.214, 11.402], [9.612, 7.793, 6.682], [8.996, 4.578, 7.558], [4.389, 8.449, 6.47], [5.712, 3.369, 7.77], [5.218, 0.817, 13.623], [4.542, 0.645, 23.141], [2.277, 4.068, 17.737], [6.014, 0.646, 21.756], [3.51, 0.669, 19.454], [3.25, 9.403, 23.513], [8.535, 7.644, 21.561], [6.126, 9.695, 16.176], [7.378, 9.417, 19.832], [0.846, 2.304, 17.898], [8.538, 4.145, 21.563], [9.929, 9.388, 19.801], [4.542, 4.146, 23.143], [7.126, 5.898, 22.047], [4.813, 7.639, 17.854], [1.009, 5.72, 17.884], [6.01, 7.647, 21.754], [0.443, 2.395, 23.564], [0.443, 9.397, 23.566], [6.118, 2.378, 18.456], [9.914, 6.064, 19.223], [8.873, 4.188, 19.407], [7.433, 2.414, 19.97], [2.101, 5.751, 19.797], [3.289, 0.647, 21.555], [5.69, 9.394, 23.569], [2.14, 9.471, 19.964], [9.794, 4.145, 23.144], [8.551, 2.366, 14.666], [1.876, 5.9, 22.042], [2.134, 2.378, 19.773], [9.919, 2.411, 19.572], [2.207, 10.992, 17.862], [1.88, 2.398, 22.04], [0.758, 7.649, 21.751], [5.936, 5.621, 16.137], [7.13, 2.396, 22.049], [4.706, 2.408, 19.882], [7.333, 7.609, 17.924], [6.053, 9.389, 18.117], [8.712, 7.716, 19.406], [6.014, 4.147, 21.756], [7.43, 5.906, 19.882], [1.878, 9.398, 22.039], [0.763, 0.647, 21.75], [0.441, 5.897, 23.566], [5.688, 5.897, 23.569], [1.831, 7.713, 18.152], [3.458, 4.08, 19.469], [9.792, 7.646, 23.143], [8.54, 0.64, 21.563], [4.618, 5.834, 19.578], [4.873, 0.824, 17.888], [4.854, 3.924, 17.838], [8.799, 0.687, 19.472], [3.287, 4.148, 21.559], [9.797, 0.644, 23.142], [8.501, 5.898, 23.517], [8.503, 2.398, 23.518], [0.852, 9.496, 18.38], [3.247, 5.902, 23.513], [7.42, 0.783, 17.977], [7.436, 4.089, 17.965], [7.128, 9.396, 22.046], [3.283, 7.656, 21.557], [0.762, 4.148, 21.751], [3.251, 2.399, 23.512], [4.539, 7.648, 23.142], [5.691, 2.396, 23.569], [3.457, 7.633, 19.406], [10.104, 0.6, 17.84], [8.501, 9.396, 23.519], [6.106, 5.961, 18.187], [4.583, 9.407, 19.587], [10.21, 6.192, 16.259], [6.104, 7.73, 14.834], [3.79, 10.676, 15.618], [6.79, 2.451, 12.97], [0.932, 2.035, 15.945], [2.483, 6.213, 16.257], [2.834, 4.671, 11.932], [2.017, 6.396, 13.71], [3.986, 4.765, 16.14], [8.411, 10.612, 15.808], [3.392, 4.092, 14.357], [0.118, 2.191, 14.091], [1.62, 9.164, 12.626], [10.192, 4.045, 17.735], [3.476, 8.333, 14.771], [8.539, 4.536, 15.78]]}, "run_times": ["melt and quench of 2 cells with the learned potential PET-MAD, 64 runs (161 atoms): 3,834 to 8,552 s each on 4 vCPUs (AMD EPYC).", "r²SCAN relaxation, 128 runs (161 atoms): 103 to 1,333 s each on 16 vCPUs (AMD EPYC, Intel Xeon).", "HSE06 single point, 4 runs (161 atoms): 414 to 574 s each on 16 vCPUs (AMD EPYC)."]}